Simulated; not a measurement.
{"formula": "HgBeO2", "space_group": "I-42d", "property": "large polarons", "method": {"name": "r²SCAN, by Fröhlich's model and Feynman's solution of it, from the band masses, the Born charges and the vibrations at Γ", "program": "dft", "known_error": "In our tests on six simple semiconductors and halides, the electrons' coupling lay within 20% of the value that follows from measurements in five (listed by Devreese, arXiv:cond-mat/0004497) and was half of it in CuCl (whose measured phonon we took from memory), and holes, edges of d or f bands and compounds of Pb, Bi or Po weren't tested."}, "notes": ["The values leave out spin–orbit coupling."], "caution": "Some of these results are doubtful; see the notes after them.", "values": {"electron_frohlich_coupling": null, "electron_polaron_binding_meV": null, "electron_polaron_mass_m_e": null, "hole_frohlich_coupling": null, "hole_polaron_binding_meV": null, "hole_polaron_mass_m_e": null, "mean_longitudinal_polar_phonon_meV": null}, "structure": {"cell": {"a": 4.696, "c": 7.843}, "sites": [["Hg", "4a", 0, 0, 0], ["Be", "4b", 0, 0, 0.5], ["O", "8d", 0.3635, 0.25, 0.125]], "relaxed_in": "r²SCAN", "starting_structure": "a calculated one from the Alexandria database"}, "ground_state": {"method": "r²SCAN", "program": "dft", "energy_above_hull_meV_per_atom": 148, "magnetic_order": "none"}, "notes_on_the_results": {"notes": ["A vibration at Γ is imaginary, at 38i cm⁻¹, so the crystal would distort. That vibration's kinetic energy is 67% O, 17% Hg and 16% Be. The model can't be solved with that vibration. ε∞, which doesn't depend on the vibrations, is 6.16.", "The remaining notes are on the crystal's structure and ground state.", "In r²SCAN, a gap as narrow as this crystal's is often half the real one, or less."]}, "run_times": {"this_property": ["r²SCAN DFPT Γ-point phonons, permittivity and Born charges with their ground state (8 atoms, 432 k-points, further k-points of its own for the field's response): 50 s on 16 vCPUs (AMD EPYC).", "r²SCAN DFPT Γ-point phonons with their ground state (8 atoms, 2,025 k-points): 1.9 min on 16 vCPUs (Intel Xeon).", "r²SCAN single point with band energies, 3 runs (8 atoms, 245 k-points): from 5 s (bands at 49 k-points) to 12 s (bands at 197 k-points) on 4 vCPUs (AMD EPYC), summing to 22 s.", "Together these used 44 vCPU-minutes."]}}